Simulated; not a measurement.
{"formula": "Ba2Sr2Mg", "space_group": "I4/mmm", "property": "Bader charges", "method": {"name": "r²SCAN, with Bader's analysis of the density", "program": "our DFT code", "known_error": "In our tests on over 100 crystals, our DFT code's and VASP's mean charges of an element differed by 0.01 e in the median, and by about 0.3 e at most, in perchlorates, where our DFT code's match a calculation with all the electrons."}, "notes": ["A Bader charge is not an oxidation state: in a salt it's usually smaller, and in an alloy it also counts how the atoms share the space.", "Our own script averages the atoms' charges, and gives any maximum of the density on a bond between two like atoms of a non-metal or metalloid to those atoms.", "The remaining notes are on the crystal's structure and ground state.", "r²SCAN can give a metal moments that are too large, or that the real one lacks, and can choose the wrong order."], "caution": "Some of these results are doubtful; see the notes after them.", "structure": {"cell": {"a": 4.373, "c": 27.996}, "sites": [["Ba", "4e", 0, 0, 0.4244], ["Sr", "4e", 0, 0, 0.1956], ["Mg", "2a", 0, 0, 0]], "relaxed_in": "r²SCAN", "starting_structure": "a calculated one from the Alexandria database"}, "values": {"mean_charges_e": null}, "ground_state": {"method": "r²SCAN", "program": "our DFT code", "energy_above_hull_meV_per_atom": 21, "magnetic_order": "ferromagnetic", "kind_of_order_is_decided_in_this_method": false}, "notes_on_the_results": {"notes": ["A run for this analysis departs from the ground state's: a moment differs by 0.51 μB. So one of the two isn't converged, or they are in different states. For that reason its figures, which follow, don't count as the crystal's values.", "Bader charges, in e, as each element's mean: Ba +0.76, Sr −0.12 and Mg −1.28.", "The atoms' regions have mean volumes, in Å³, of: Ba 43.1, Sr 63.6 and Mg 54.4.", "The remaining notes are on the crystal's structure and ground state.", "The magnetic order is undecided, since no order with opposed spins was tried."]}, "run_times": {"this_property": ["Our DFT code, r²SCAN single point with Bader charges, 2 runs (5 atoms, 324 k-points, spin-polarised): 72 s to 1.7 min each on 4 vCPUs (AMD EPYC)."]}}